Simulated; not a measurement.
{"formula": "Ti3NiIr2ZnAl2", "space_group": "Amm2", "property": "optical response and colour of a metal", "method": {"name": "r²SCAN", "program": "dft", "known_error": "In our tests on 21 metals, its reflectance near 633 nm missed the measured one by 4 percentage points in the median, but by 19 to 28 in copper, TiN and AuAl₂, and in an earlier test by 38 in VN."}, "notes": ["The spectrum is that of independent particles, without local fields or spin–orbit coupling. The free electrons' damping isn't calculated, but taken as 0.1 eV. The transitions between bands are smeared by 0.1 eV, and their lifetimes, which would smooth peaks and dips, are left out.", "A reflectance is a flat surface's at normal incidence, and the colour is that of its mirror reflection in daylight. They and ε are means over polarisations. The film is free-standing and has that mean ε, and the sunlight is AM1.5G. The sphere is far smaller than the wavelength, and a value for a range is a mean over photon energy. The dip is the lowest clear local minimum from 390 to 750 nm, and its place is only rough.", "The lowest plasmon is taken as the first energy at which ε₁ rises through zero with an ε₂ under 2, or under 5 if that zero is sharp. The strongest peak of energy loss can lie far higher. Over 8 eV ε₁ often grazes zero, so the plasmon can be many eV wide, and another zero could have counted. Its energy hasn't been tested against measurement."], "values": {"unscreened_plasma_energy_of_free_electrons_eV": 1.85, "least_unscreened_plasma_energy_over_polarisations_eV": 1.56, "polarisation_of_plasmon_and_onset": "along a", "lowest_plasmon_eV": 15.27, "interband_onset_eV": null, "reflectance_percent": {"450 nm": 54, "550 nm": 55, "633 nm": 56, "650 nm": 57}, "permittivity_at_633_nm": {"ε1": 5.3, "ε2": 27}, "dip_in_reflectance": {"wavelength_nm": 400, "reflectance_percent": 49}, "interband_ε2": {"0.5 eV": 27, "0.75 eV": 23, "1 eV": 32, "1.25 eV": 39, "1.5 eV": 33, "2 eV": 27, "3 eV": 18, "5 eV": 10}, "colour_CIELAB": {"L*": 79, "a*": 1, "b*": 2, "C*": 2}, "sunlight_absorbed_by_an_opaque_piece_percent": 44, "daylight_through_a_10_nm_film_percent": 18, "width_of_hyperbolic_range_eV": 0.0, "absorption_of_a_small_sphere_in_water_um2_per_um3": {"400 to 700 nm": 11, "700 to 1350 nm": 3.0}, "mean_interband_ε2_from_800_to_2500_nm": 31}, "structure": {"cell": {"a": 2.977, "b": 12.3, "c": 7.16}, "sites": [["Ti", "2a", 0, 0, 0], ["Ti", "4d", 0, 0.1908, 0.4052], ["Ni", "2a", 0, 0, 0.6026], ["Ir", "4e", 0.5, 0.1702, 0.0983], ["Zn", "2b", 0.5, 0, 0.3308], ["Al", "4e", 0.5, 0.1313, 0.7367]], "relaxed_in": "r²SCAN", "starting_structure": "a calculated one from the Open Quantum Materials Database"}, "ground_state": {"method": "r²SCAN", "program": "dft", "energy_above_hull_meV_per_atom": 26, "magnetic_order": "none"}, "notes_on_the_results": {"notes": ["The free electrons' plasma energy is 1.85 eV (2.3 along a, 1.6 along b and 1.6 along c). The plasmon is given for light polarised along a, where the crystal conducts best. That polarisation's ε₁ first rises through zero at 0.49 eV, but with an ε₂ of 28 that is too damped to count as a plasmon. The lowest zero that is sharp, or has little loss, is the plasmon at 15.27 eV.", "Up to 8 eV, the mean ε₂ of the transitions between bands has a local peak of 40 at 1.2 eV. For light polarised along a, the ε₂ of the transitions between bands is already over 1 at 0.3 eV, the lowest energy that is looked at, so no onset is given. A clear window, in which it stays under 1 just above the plasmon, is looked for only where the plasmon lies under 5 eV.", "At 633 nm, depending on the polarisation, it reflects 54% along a, 57% along b and 56% along c, a contrast of 3 points.", "The absorption of a small sphere of it in water has no strong, clear peak between 0.5 and 5 eV, but rises to 54 μm² per μm³ by 5 eV. The sphere's plasmon needs ε₁ near −3.5 and a small ε₂.", "From 3.30 eV to 4.24 eV, ε₁ is negative for one polarisation and positive for another, and that is the widest of several such stretches. But to count as hyperbolic it has to be larger in size than ε₂ in both, and no such range is 0.05 eV wide. Within that stretch it comes nearest at 3.92 eV, where ε is −5.7 + 15i along a, 2.0 + 14i along b and 1.9 + 15i along c."]}, "run_times": {"this_property": ["r²SCAN single point with independent-particle optics (9 atoms, 432 k-points, 108-point k-mesh for the optics, 125 bands, k·p interpolation between the k-points): 90 s on 4 vCPUs (AMD EPYC)."]}}